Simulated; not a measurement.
{"formula": "YS2", "space_group": "C2/m", "property": "relaxed structure and formation energy", "method": {"name": "r²SCAN", "program": "dft", "known_error": "On compounds other than oxides and halides in our tests, it missed measured formation enthalpies by 0.06 eV per atom and volumes by 1.6% on average. Its competing phases and elements may have used one too. Put on one zero, their energies agreed within 0.13 meV per atom in nine of ten, but about one magnetic run in fifty ended in another state."}, "notes": ["A learned potential took the relaxation's first steps, and DFT finished it. No distortion of lower symmetry was looked for, except any that an order of spins or orbitals brings, so the crystal may be unstable against one.", "The hull is built from a list of measured and predicted phases of these elements, in the same method. Most of those were relaxed by a learned potential and then loosely by DFT, which in a few left the potential's cell as it was.", "In our tests the cohesive energies of 22 transition metals missed by 0.4 eV per atom on average, and a compound carries its elements' errors in proportion.", "A label such as S1 counts that element's sites, in the structure's order.", "The formation energy is relative to hcp Y (ferromagnetic in r²SCAN, unlike the real metal; the moments lower that metal by about 40 meV per Y atom) and orthorhombic S₈.", "The gap in r²SCAN is typically 20 to 30% too narrow, by our tests."], "structure": {"cell": {"a": 8.836, "b": 4.281, "c": 7.324, "beta": 95.53}, "sites": [["Y", "4i", 0.1779, 0, 0.2216], ["S", "4i", 0.1365, 0, 0.8466], ["S", "4i", 0.3925, 0, 0.5449]], "relaxed_in": "r²SCAN", "before_relaxation": {"source": "a calculated one from the Open Quantum Materials Database", "space_group": "C2/m", "cell": {"a": 8.788, "b": 4.394, "c": 7.201, "beta": 95.76}, "sites": [["Y", "4i", 0.1767, 0, 0.2225], ["S", "4i", 0.1391, 0, 0.8422], ["S", "4i", 0.3932, 0, 0.5509]]}}, "values": {"formation_energy_eV_per_atom": -2.004, "energy_above_hull_meV_per_atom": 3, "cohesive_energy_eV_per_atom": 5.35, "band_gap_eV": 2.21, "gap_is_direct": false, "least_direct_gap_eV": 2.45, "density_g_per_cm3": 3.69, "volume_Å3_per_atom": 22.98, "magnetic_order": "none", "dimensions_of_bonding": 3, "is_polar": false, "nearest_neighbours_Å": {"S–S": 2.07, "Y–S": 2.74}, "neighbours": {"Y": "7 S at 2.74 to 2.89 Å", "S1": "4 Y (1 at 2.74, 2 at 2.77 and 1 at 2.78 Å)", "S2": "1 S at 2.07 Å and 3 Y (2 at 2.85 and 1 at 2.89 Å)"}, "lowest_mixture_of_other_formulas": [{"formula": "Y2S3", "space_group": "Ia-3", "share_of_atoms": 0.833, "formation_energy_eV_per_atom": -2.408, "structure_is_by_analogy": true}, {"formula": "S", "share_of_atoms": 0.167}], "energy_above_that_mixture_meV_per_atom": 3}, "measured": ["Measured on YS2 (phase not stated): density 4.25 g/cm³.", "Measured on YS2 (phase not stated): density 4.35 g/cm³ (x-ray)."], "notes_on_the_results": {"notes": ["Through its 7 S, Y shares edges with 7 Y, and corners with 4 Y.", "The Y₂S₃ in the mixture lies 9 meV per atom below a measured form, which is in space group P2_1/m (COD 4030479).", "Another structure of this formula, one built by analogy with a form of TbS₂, in space group P2_1/c, lies 14 meV per atom above the crystal.", "The relaxed crystal is itself among the listed phases, one from OQMD.", "No moments survive from a start with parallel spins.", "The band gap is indirect, from a point near k = (0.89, 0.06, 0.24) to the zone-boundary point k = (0, 0, 0.5). The least direct gap lies at a point near k = (0.91, 0.03, 0.23). Here k is in the reciprocal axes of the conventional cell."]}, "run_times": {"relaxation_and_ground_state": ["The learned potential PET-MAD, first guess at the structure, which DFT may not use (6 atoms): 12 s on 4 vCPUs (Intel Xeon).", "r²SCAN single point, 2 runs (6 atoms): 5 s (72 k-points, spin-polarised) and 6 s (300 k-points) on 4 vCPUs (AMD EPYC 9R45).", "r²SCAN relaxation (6 atoms, 72 k-points, 7 steps): 5 s on 4 vCPUs (AMD EPYC 9R45).", "r²SCAN single point with band energies, 3 runs (6 atoms, 72 k-points): from 7 s (bands at 143 k-points) to 10 s (bands at 45 k-points) on 4 vCPUs (AMD EPYC), summing to 25 s.", "Together these used 3.5 vCPU-minutes."]}}